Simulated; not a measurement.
{"formula": "Ca5Zn2Bi", "space_group": "I4/mcm", "property": "Bader charges", "method": {"name": "r²SCAN, with Bader's analysis of the density", "program": "our DFT code", "known_error": "In our tests on over 100 crystals, our DFT code's and VASP's mean charges of an element differed by 0.01 e in the median, and by about 0.3 e at most, in perchlorates, where our DFT code's match a calculation with all the electrons."}, "notes": ["Sites are numbered by element in the order of the structure's list, and are given only where an element's atoms differ by 0.05 e or more.", "A Bader charge is not an oxidation state: in a salt it's usually smaller, and in an alloy it also counts how the atoms share the space.", "Our own script averages the atoms' charges, and gives any maximum of the density on a bond between two like atoms of a non-metal or metalloid to those atoms.", "Electrons between the atoms, as in an electride, count as an atom's unless the density has a maximum there.", "The values leave out spin–orbit coupling."], "caution": "The crystal's structure or ground state is in some doubt; see the notes after the results.", "structure": {"cell": {"a": 8.007, "c": 15.05}, "sites": [["Ca", "4c", 0, 0, 0], ["Ca", "16l", 0.1711, 0.6711, 0.1409], ["Zn", "8h", 0.3868, 0.8868, 0], ["Bi", "4a", 0, 0, 0.25]], "relaxed_in": "r²SCAN", "starting_structure": "a calculated one from the Alexandria database"}, "values": {"mean_charges_e": {"Ca": 1.25, "Zn": -1.91, "Bi": -2.43}, "charges_of_unlike_sites_e": {"Ca1": 1.21, "Ca2": 1.26}, "mean_basin_volumes_Å3": {"Ca": 18.2, "Zn": 43.2, "Bi": 63.8}}, "ground_state": {"method": "r²SCAN", "program": "our DFT code", "energy_above_hull_meV_per_atom": 17, "magnetic_order": "ferromagnetic", "kind_of_order_is_decided_in_this_method": false}, "notes_on_the_results": {"notes": ["The remaining notes are on the crystal's structure and ground state.", "The magnetic order is undecided, since the lowest states are too close to rank with confidence. DFT often gives a metal weak moments that the real one lacks, so this one's may not be real."]}, "run_times": {"this_property": ["Our DFT code, r²SCAN single point with Bader charges (16 atoms, 200 k-points, spin-polarised): 48 s on 16 vCPUs (AMD EPYC)."]}}